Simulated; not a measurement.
{"formula": "FeS2", "space_group": "Pa-3", "property": "the elastic constants, and the bulk, shear and Young's moduli", "method": {"name": "small strains, starting from the crystal as relaxed in r²SCAN", "program": "our DFT code", "run_in": "r²SCAN", "as_run": ["Our DFT code strained the relaxed crystal, in r²SCAN."], "in_general": "The cell is strained slightly along each independent direction, its atoms are relaxed, and the elastic constants are read from the stresses, in the ground state's own method and magnetic order. The moduli are Hill's means for a dense polycrystal at 0 K. They say how a perfect crystal gives at first, and nothing of when it yields or breaks. Our DFT code, VASP or ABINIT gives the forces and stresses, and our own scripts fit the constants to them. Outside our DFT code they also relax the atoms, and they correct VASP's stress for its cutoff."}, "notes": ["Our DFT code strained the relaxed crystal, in r²SCAN."], "structure": {"cell": {"a": 5.403}, "sites": [["Fe", "4a", 0, 0, 0], ["S", "8c", 0.385, 0.385, 0.385]], "relaxed_in": "r²SCAN", "starting_structure": "a measured one from the Crystallography Open Database"}, "values": {"bulk_modulus_in_GPa": 155, "shear_modulus_in_GPa": 145, "Young's_modulus_in_GPa": 332}, "notes_on_the_results": {"notes": ["Elastic constants in GPa (atoms relaxed under strains of about 1%): C₁₁ = 407, C₁₂ = 29.8, C₄₄ = 121.", "A polycrystal, by Hill's mean: bulk modulus 155 GPa, shear modulus 145 GPa, Young's modulus 332 GPa, Poisson's ratio 0.14."]}, "run_times": {"this_calculation": ["Our DFT code, r²SCAN relaxation in a fixed cell for the elastic constants, 2 runs (12 atoms, 432 k-points, 3 steps): 70 to 98 s each on 16 vCPUs (Intel Xeon)."]}}